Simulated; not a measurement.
{"formula": "MgZr2F10", "space_group": "C2/c", "property": "vacancy", "of": {"defect": "Mg vacancy", "charge": 0}, "method": {"name": "r²SCAN supercell, relaxed in a fixed cell", "program": "dft", "known_error": "In 25 pure metals the vacancy's energy was 0.3 eV from the measured one on average and up to 1.1 eV off, and five vacancies other than O's in compounds with a gap were 0.2 to 1.1 eV too low; no alloy or metallic compound was checked, and of magnetic compounds only two oxides, whose O vacancies were 0.3 and 0.9 eV too high."}, "notes": ["It is in a supercell of 78 atoms that repeats every 11.2 Å.", "In the compound the chemical potential of Mg is at most its element's, and wherever it is lower, the vacancy costs less by as much.", "Only the neutral defect was calculated, though in a crystal with a gap a charged one may cost less.", "The remaining notes are on the crystal's structure and ground state.", "The gap of a halide in r²SCAN is typically 25 to 35% too narrow, by our tests."], "caution": "Some of these results are doubtful; see the notes after them.", "structure": {"cell": {"a": 5.231, "b": 15.962, "c": 8.64, "beta": 107.22}, "sites": [["Mg", "4e", 0, 0.0581, 0.25], ["Zr", "8f", 0.1744, 0.353, 0.0574], ["F", "4e", 0, 0.3384, 0.25], ["F", "4e", 0, 0.8162, 0.25], ["F", "8f", 0.0898, 0.2237, 0.0562], ["F", "8f", 0.1707, 0.0727, 0.0814], ["F", "8f", 0.1826, 0.3712, 0.6022], ["F", "8f", 0.2394, 0.4637, 0.1743]], "relaxed_in": "r²SCAN", "starting_structure": "a guess, made by putting other elements into another crystal's structure, and relaxing or resizing it with learned potentials"}, "values": {"formation_energy_with_its_atom_put_in_its_element_eV": 13.83, "element_as": "hcp Mg (space group P6_3/mmc)", "change_of_net_moment_muB": 0.0}, "ground_state": {"method": "r²SCAN", "program": "dft", "energy_above_hull_meV_per_atom": 43, "magnetic_order": "none"}, "notes_on_the_results": {"notes": ["Those differ slightly, which adds to the error of any difference between the runs, and can by itself fail a check.", "With no atom moved, it would take 15.12 eV in a run without spin, and perhaps far less with spin.", "Relaxing moves the nearest atoms: 6 F by between 0.85 Å inwards and 0.61 Å outwards. That counts only the distance from the site, and the whole move is up to 1.56 Å. The distances that shorten by 0.4 Å or more, to under 3.6 Å, are 1 F–F from 2.65 to 1.40 Å, 2 F–Zr from 4.34 to 3.10 Å, 2 F–Mg from 4.15 to 3.47 Å, 2 F–F from 3.62 to 2.72 Å, 2 F–F from 3.80 to 2.75 Å, 4 F–F from 3.24 to 2.81 Å and 21 more, which may include new bonds. Further out, 2 F move by 0.7 Å.", "The crystal's gap in r²SCAN is 6.68 eV, and the vacancy leaves 4.0 electrons in it, about 0.5 eV above the valence band, and 2.0 empty states in it, about 4.1 eV above the valence band, and 4.0 empty states in it, about 6.3 eV above the valence band.", "A learned potential (PET-OMat) gave DFT its first guess, and found no other low minimum by pushing the atoms around this vacancy. Four further starting structures for DFT had a new bond between two of the vacancy's anions. One of those gave the lowest form. Also relaxed: the same site from its first guess, 0.03 eV higher (its largest move is F's 0.55 Å and its highest filled level lies about 0.5 eV above the valence band)."]}, "run_times": {"this_property": ["The learned potential PET-OMat, relaxations of a supercell with a vacancy (77 atoms, 1 defect position): 1.7 min on 16 vCPUs (AMD EPYC).", "r²SCAN relaxation in a fixed cell, 12 runs (8 k-points): from 29 s (77 atoms, 7 steps) to 2.9 min (77 atoms, spin-polarised, 15 steps) on 16 vCPUs, summing to 16 min.", "r²SCAN single point, 21 runs (77 atoms): from 20 s (16 k-points) to 96 s (8 k-points, spin-polarised) on 16 vCPUs, summing to 17 min.", "r²SCAN single point, 2 runs (26 atoms): 27 s (48 k-points) and 30 s (24 k-points) on 4 vCPUs (Intel Xeon).", "r²SCAN single point (77 atoms, 8 k-points, spin-polarised): 3.3 min on 16 vCPUs (Intel Xeon).", "Together these used 10 vCPU-hours.", "Its runs, timed or not, include those on the perfect crystal, but not any shared ones behind its element's energy."]}}